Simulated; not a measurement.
{"formula": "Os3AlSi2", "space_group": "P4/mmm", "property": "Mössbauer parameters", "of": {"nucleus": "189Os"}, "method": {"name": "r²SCAN", "program": "dft", "known_error": "These runs use's own PAW data, which differ from the ground state's."}, "notes": ["The parameters are for atoms at rest. Velocities are for the γ ray of 36.2 keV. The coupling is eQVzz, for the ground level's tabulated quadrupole moment Q of +860 mb (Stone, IAEA, INDC(NDS)-0833, 2021). A site's number counts its element's sites in the structure's order.", "The isomer shift is against a source of ¹⁸⁹Ir, from the density at the nucleus by a straight line that is fitted to the measured shifts of 5 sites. So few sites, none of them in an alloy, make the known error itself unsure, and three of them are complex ions, which we calculated in salts of our own choice. We haven't compared this nucleus's calculated couplings with measured ones.", "Spin–orbit coupling is left out, which can move the gradients at and beside Os. In our tests it moved some heavy elements' by next to nothing, and Bi's in Bi₂Se₃ by over half."], "structure": {"cell": {"a": 2.947, "c": 8.9}, "sites": [["Os", "1a", 0, 0, 0], ["Os", "2g", 0, 0, 0.3237], ["Al", "1d", 0.5, 0.5, 0.5], ["Si", "2h", 0.5, 0.5, 0.1696]], "relaxed_in": "r²SCAN", "starting_structure": "a calculated one from the Alexandria database"}, "values": {"sites": {"Os1": {"isomer_shift_mm_per_s": 0.71, "quadrupole_coupling_mm_per_s": -4.48, "Vzz_1e21_V_per_m2": -6.28, "asymmetry": 0, "Vzz_axis": "along c (towards a neighbouring Os)"}, "Os2": {"isomer_shift_mm_per_s": 0.54, "quadrupole_coupling_mm_per_s": 3.26, "Vzz_1e21_V_per_m2": 4.58, "asymmetry": 0, "Vzz_axis": "along c"}}, "mean_isomer_shift_mm_per_s": 0.6}, "ground_state": {"method": "r²SCAN", "program": "dft", "energy_above_hull_meV_per_atom": 0, "magnetic_order": "none"}, "notes_on_the_results": {"notes": ["By Löwdin's projections in the DFT code, Os1's d orbitals hold 7.27 electrons, and dxy + dx²−y² − (dxz + dyz)/2 − dz² is +0.01, with z along the axis of Vzz; Os2's d orbitals hold 7.34 electrons, and dxy + dx²−y² − (dxz + dyz)/2 − dz² is −0.02, with z along the axis of Vzz. These counts move charge from anions to cations, so they compare only between sites with like neighbours, and to about 0.03 electron. A positive imbalance makes Vzz more positive, but uneven p orbitals, which aren't counted, often outweigh it."]}, "run_times": {"this_property": ["r²SCAN single point with electric field gradients (6 atoms, 5,120 k-points): 16 s on 4 vCPUs (Intel Xeon).", "r²SCAN single point with electric field gradients on a coarser k-mesh as a check (6 atoms, 2,250 k-points): 8 s on 4 vCPUs (AMD EPYC).", "r²SCAN single point (6 atoms, 1,152 k-points): 13 s on 4 vCPUs (Intel Xeon).", "Together these used 2.5 vCPU-minutes."]}}